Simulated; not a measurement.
{"molecule": "Ru(CO)3(NH3)", "what": "The cross section and rate for the ionisation of amminetricarbonylruthenium by electrons, with its polarisability, in the gas", "formula": "C3H3NO3Ru", "ligands": {"CO": "carbonyl", "NH3": "ammine"}, "about": "Each species is calculated as one molecule in vacuum, in its lowest form found. Molecules are chosen to fill series, and some have never been made.", "series": ["The ions of M(CO)3(NH3), in the gas", "The ions of Ru(CO)3L (L neutral), in the gas", "The ions of Ru(CO)ₙ(NH3), in the gas"], "method": {"structure": "The lowest form found of the neutral, a singlet, from starts that the learned potential OrbMol-v2 proposed. It was relaxed in ωB97X-D3(BJ), in PySCF.", "cross_section": "The binary-encounter-Bethe (BEB) model of Kim and Rudd (Phys. Rev. A 50, 3954), a formula with no fitted constant, on the binding and kinetic energies of Hartree–Fock orbitals from PySCF 2.15.1. Those are in def2-TZVP. The level with the largest share (97%) of the orbital that ωB97X-D3(BJ)'s ion lacks is moved to ωB97M-V's vertical ionisation energy, as is any that lies above that, and the others keep Hartree–Fock's energies, which are often too deep. The rates depend strongly on those levels, so they're rougher than the peak. It's the total over all the ions that a collision gives, but leaves out excitation followed by autoionisation. Orbitals of like energies are listed together. Atoms beyond Ne have that basis uncontracted, and SBKJC core potentials, after Huo and Kim (Chem. Phys. Lett. 319, 576). Ionisation from those cores is left out.", "on_G₀W₀'s_levels": "The same sum, on ωB97X-D3(BJ)'s orbitals in that basis, with their binding energies from PySCF's G₀W₀ (density-fitted, by analytic continuation), and with no level moved. Each estimates a band of the photoelectron spectrum, without spin–orbit coupling, though beyond about 20 eV a real band often breaks up into satellites. Levels that DFT puts deeper than 40 eV only keep DFT's energies, and are marked so. A level's make-up is Löwdin's, in the free atoms' orbitals.", "dipole_and_polarisability": "ωB97M-V without its VV10 term, in PySCF, with all electrons in x2c-TZVPPall and diffuse functions. The polarisability is the electronic part alone, from the dipole in small static fields."}, "checks_against_measurements": ["On 1 measured peak cross section of a transition metal's compound, BEB on Hartree–Fock's levels is off by 0.30 Å² (2.0%), but that is too few to judge. BEB on G₀W₀'s levels is off by 9.7%.", "The rates, and the cross sections away from the peak, aren't checked.", "On 23 measured first photoelectron bands of transition metals' compounds (mostly closed shells), G₀W₀ is off by a mean of 0.25 eV (2.6%) and at most 0.7 eV, which passes the limit of 5% that was set beforehand. Their deeper levels aren't checked.", "On 16 measured polarisabilities (of hydrides, halides, three metallocenes and OsO4), ωB97M-V is off by a mean of 0.31 Å³ (3.6%), which passes the limit of 6% that was set beforehand, as do its trends. It had no case like this one, so this counts as unchecked."], "vertical_ionisation_energy_eV": {"ωB97M-V": 7.34, "PBE0-D3(BJ)": 7.49, "r²SCAN-D4": 7.62, "B2GP-PLYP-D3(BJ)": 7.86, "CCSD(T)": 7.63}, "Hartree–Fock_orbitals_[binding_eV,kinetic_eV,electrons]": [[8.4, 55.5, 4, "moved to the ionisation energy"], [9.5, 61.4, 2], [10.4, 60.8, 2], [14.6, 46.5, 2], [15.8, 54.3, 2], [16.5, 53.1, 6], [17.0, 51.9, 6], [17.2, 49.1, 2], [17.9, 50.5, 2], [19.4, 36.2, 4], [21.1, 69.5, 4], [21.6, 64.1, 2], [33.3, 49.4, 2], [40.2, 77.3, 6], [59.0, 59.3, 6], [86.3, 37.0, 2], [309.0, 436.2, 6], [425.2, 601.8, 2], [561.2, 794.4, 6]], "BEB_cross_section_Å²": {"8 eV": 0.243, "10 eV": 1.05, "12 eV": 2.06, "15 eV": 3.41, "20 eV": 6.06, "30 eV": 11.1, "50 eV": 15.6, "70 eV": 17.0, "100 eV": 17.1, "200 eV": 14.3, "500 eV": 8.8, "1000 eV": 5.44}, "its_peak": {"eV": 85, "Å²": 17.2}, "BEB_rate_coefficient_for_Maxwellian_electrons_m³_per_s": {"kT = 2 eV": {"value": 1.1e-15, "with_the_methods'_highest_and_lowest_ionisation_energies": [8.5e-16, 1.1e-15]}, "kT = 3 eV": {"value": 5.9e-15, "with_the_methods'_highest_and_lowest_ionisation_energies": [4.8e-15, 5.9e-15]}, "kT = 5 eV": {"value": 2.7e-14, "with_the_methods'_highest_and_lowest_ionisation_energies": [2.4e-14, 2.7e-14]}, "kT = 10 eV": {"value": 1.2e-13, "with_the_methods'_highest_and_lowest_ionisation_energies": [1.1e-13, 1.2e-13]}}, "on_G₀W₀'s_levels": {"G₀W₀_levels_[binding_eV,kinetic_eV,electrons,make-up]": [[7.3, 56.1, 2, "74% Ru 4d"], [7.6, 56.8, 2, "63% Ru 4d"], [8.2, 62.0, 2, "78% Ru 4d"], [9.2, 61.7, 2, "72% Ru 4d, 22% O 2p"], [13.2, 48.7, 2, "65% N 2p"], [13.7, 55.6, 2, "31% O 2p, 29% C 2s"], [15.0, 53.3, 10, "62% O 2p, 28% C 2p"], [15.3, 54.7, 4, "36% O 2p, 21% C 2p"], [15.5, 49.1, 2, "54% O 2p, 36% C 2p"], [18.3, 64.5, 6, "41% O 2p, 22% C 2s"], [18.4, 37.2, 2, "66% N 2p, 30% H 1s"], [18.4, 43.2, 2, "53% N 2p, 25% H 1s"], [29.6, 50.3, 2, "61% N 2s, 35% H 1s"], [33.8, 78.4, 6, "58% O 2s"], [52.1, 59.9, 4, "98% Ru 4p", "DFT's"], [52.7, 59.8, 2, "97% Ru 4p", "DFT's"], [75.7, 37.4, 2, "94% Ru 4s", "DFT's"], [282.3, 435.4, 6, "99% C 1s", "DFT's"], [394.0, 601.4, 2, "100% N 1s", "DFT's"], [524.4, 793.7, 6, "100% O 1s", "DFT's"]], "BEB_cross_section_Å²": {"8 eV": 0.19, "10 eV": 1.25, "12 eV": 2.39, "15 eV": 3.97, "20 eV": 7.72, "30 eV": 13.4, "50 eV": 18.3, "70 eV": 19.7, "100 eV": 19.6, "200 eV": 16.3, "500 eV": 9.91, "1000 eV": 6.1}, "its_peak": {"eV": 82, "Å²": 19.9}, "BEB_rate_coefficient_for_Maxwellian_electrons_m³_per_s": {"kT = 2 eV": 1.3e-15, "kT = 3 eV": 7e-15, "kT = 5 eV": 3.3e-14, "kT = 10 eV": 1.5e-13}, "agreement": "Its first level, at 7.29 eV, is 1% below ωB97M-V's vertical ionisation energy without its spin–orbit shift. Its peak is 15% above that on Hartree–Fock's levels, and its rate at kT = 3 eV is 18% above theirs."}, "in_ωB97M-V": {"dipole_moment_D": 6.27, "mean_polarisability_Å³": 14.8}, "atoms_in_ωB97X-D3(BJ)_Å": "Ru 0.000 0.000 0.000; C 0.402 0.972 -1.522; O 0.631 1.558 -2.480; C -0.814 1.561 0.727; O -1.105 2.559 1.210; C 1.690 -0.862 -0.161; O 2.785 -1.203 -0.168; N -0.623 -1.267 1.695; H -0.469 -2.254 1.521; H -1.597 -1.138 1.944; H -0.064 -1.009 2.503", "run_times": ["ωB97X-D3(BJ) relaxations of a neutral species, with its vibrations, and its single points in four functionals and with spin–orbit coupling, and its ions at that structure, its Hartree–Fock orbitals and its dipole in small fields, in PySCF (11 atoms): 1,318 s on 8 vCPUs (AMD EPYC).", "ωB97X-D3(BJ) single points of a neutral and its cation, with the neutral's Hartree–Fock orbitals and G0W0 levels, in PySCF (11 atoms): 58 s on 8 vCPUs (AMD EPYC)."]}